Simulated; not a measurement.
{"title": "A matched pair for the selective deposition of HfO₂: Hf(NEtMe)₄, with no inhibitor, on Cu(111) and on fluorinated Si₃N₄", "precursor": "Hf(NEtMe)₄ [tetrakis(ethylmethylamido)hafnium]", "series": ["Selective deposition: each precursor, with no inhibitor, on two surfaces. The first is bare Cu(111), and the second is amorphous Si₃N₄ with 4.3 F and 4.3 NH per nm²", "Selective deposition: Hf(NEtMe)₄ [tetrakis(ethylmethylamido)hafnium], with no inhibitor, on two surfaces. The first is bare Cu(111), and the second is each member in turn"], "method": "Plane-wave PAW DFT, on periodic slabs. Learned potentials quenched any glass and proposed the poses and paths, and r²SCAN+rVV10 refined the lowest, so it gives the structures, bond lengths and charges. The other functionals' energies are single points on those structures, with hybrids only where the slab has a gap. A lower pose or path may exist, and only a few sorts of first reaction were searched.", "known_errors": "Such calculations failed our test of whether they predict a measured selectivity. A kinetic rule, which we fixed beforehand, turned their energies into a call of growth on one surface, on the other, or with no selectivity. It was right for 22 of 50 published cases (44%), where always saying “no selectivity” is right for 25. Of the 25 selective cases it got 6 and had 3 backwards, and it called 9 of the other 25 selective. Where all the functionals agreed it was right for 19 of 38. On 24 further cases it got 11, as does that same guess. This tests the slabs, the energies and that rule together, and says nothing of any one energy's accuracy. The simpler comparisons of rates that are given here weren't tested themselves, and neither they nor the methods' agreement should be read as a forecast of whether or where a film grows. Each surface is one small, ideal patch, which is taken to stay as it is. A rate is that of the most reactive site that was found, however scarce, so a face with few such sites can seem as reactive as one with many. Steps, grain boundaries, dirt, later reactions, the precursor's decomposition in the gas and the growth of nuclei are left out, so a ratio of first steps' rates isn't a film's selectivity. This method's transition states missed our check against measurements: r²SCAN+rVV10 put 18 of 19, mostly of small molecules on silicon and metals, lower against the gas than experiments do, and was off by 0.38 eV on average (76% of their mean size, or 3.7 decades in a rate at 250 °C), and rev-vdW-DF2 by 0.30 eV (59%). A second check judged r²SCAN+rVV10's mean errors by pass marks that we fixed beforehand. Its measurements are mostly of small molecules, and its desorptions mostly of weakly bound ones, near 200 K. The 55 free-energy barriers to desorption from metals were 22% off, mostly too high, which passes, but is no better than guessing one value for all (rev-vdW-DF2 was 30% off, mostly too low, and misses). Without Au and Ag r²SCAN+rVV10's error is 32%, which would miss. The 31 on bare oxides and graphite were 18% off, which passes (rev-vdW-DF2 was 29% off, and misses). The 20 prefactors of desorption were 1.5 decades off, mostly too high, which only just passes, but is no better than guessing one value for all. The 16 free-energy barriers to a first reaction on metals were 26% off, mostly too low, which misses (rev-vdW-DF2 was 26% off, mostly too low, and misses). The 14 free-energy barriers to a layer's decomposition on metals were 51% off, mostly too high, which misses, and is no better than guessing one value for all (rev-vdW-DF2 was 50% off, and misses). The worst was four times too high, in a perfect layer that left its fragments no free site, and 3 more layers gave no value. The 10 chances that a precursor reacts at a collision were 4.2 decades off, too high in 8, which misses, and is no better than guessing one value for all (rev-vdW-DF2 was 4.0 decades off, too high in 8, and misses). About half of those references are our estimates from the dose that saturates a face, whereas the calculation is for its best site. The 12 chances that H₂ or CH₄ reacts at a collision with a metal were 1.6 decades off, too high in 12, which passes (rev-vdW-DF2 was 1.0 decades off, too high in 10, and passes). The 43 full layers' densities were 27% off, which misses. On metals the outcome was right for 42 of 43 molecules that react on heating, and 18 of 27 that leave whole, which misses. Another 5 of its slowest cases hadn't ended. No rate was checked for a precursor of Mo, Ru or Hf, on a native oxide, or for any precursor on a layer. The fluorinated Si₃N₄ slab isn't in its lowest form. The values here count from the slab as it was prepared, unless they say otherwise.", "definitions": "Energies are electronic ones, in eV, with no zero-point term. A binding energy, a top and a reaction energy count from the surface and the molecule apart, and are negative where they lie lower. A reaction's top is its highest saddle, or what stands in for one, and its products may lie higher still. Its barrier is that top above the whole molecule's bound state, as it's given. No barrier was searched between that state and the gas or a path's start, so the desorption barrier is taken as the binding's size. A reaction's values are those of the site where its path was followed, and its product may lie lower at another. A table of the fastest reaction's rates takes each method's own fastest at each temperature. A star marks what is bound to the surface, and ·H a molecule or ligand that has taken up a hydrogen.", "rates": {"about": "Rates are by transition-state theory, from each named method's energies on r²SCAN+rVV10's structures, with a value for each temperature. The spread is the range of the methods' logarithms. rev-vdW-DF2 and optB88-vdW are close kin, so their agreement shows little. Gases are ideal, with their translation, rigid rotation, symmetry number and spin. Calculated vibrations are r²SCAN+rVV10's harmonic ones, of the whole molecule and of the surface's light atoms that it engages. A small imaginary one counts as real, and any under 50 cm⁻¹ is raised to that. Estimated vibrations come from a rule of ours, which turns a gas's rigid motions into soft vibrations and is fitted to calculated ones, so their prefactors are only typical ones. On 919 calculated states, most of them outside that fit, it misses the free energy's thermal part by 12% on average (about 13-fold in a rate at 280 °C), and by far more with bulky ligands, so it's shifted to match a like calculated state where there is one. Every site is taken to cover 0.2 nm², to match the calculated one, to ignore its neighbours and to trap each molecule that strikes it while it's empty. Desorption follows from that by detailed balance. “At once” marks a constant over kT/h, about 10¹³ s⁻¹, where this theory fails and no spread is given. A reaction's rate is how fast an unreacted site is converted for good, if that were its only reaction. A product can fall back until its by-product leaves, or until a further step uses it up, which is assumed to take a second. Only the time that a site spends unreacted is counted, so a rate can exceed that step's. An H atom that splits off an arriving molecule on a metal is assumed not to return. The rate includes the wait for a molecule, so it can't exceed the collisions, and methods that all reach that limit may still differ on the barrier. Tunnelling, other conformers and a weakly bound molecule's free gliding are left out, so the spread isn't the whole error. These are single steps on an ideal face, and not rates of growth.", "celsius": [150, 250, 350], "pressures_Pa": {"precursor": 10}}, "surfaces": {"Cu(111)": {"is": "bare Cu(111)", "work_function_eV": {"r²SCAN+rVV10": 4.94}}, "fluorinated Si₃N₄": {"is": "amorphous Si₃N₄ with 4.3 F and 4.3 NH per nm²", "note": "This is one patch of 1.2 nm² of one glass, whose sites differ from each other and from other patches'. Its top has tetrahedra that share an edge, which may be unusually reactive.", "slab's_band_edges_from_the_vacuum_eV": {"r²SCAN+rVV10": {"highest_filled": -6.24, "lowest_empty": -2.17}, "HSE06-D3(BJ)": {"highest_filled": -6.92, "lowest_empty": -1.94}}}}, "precursor_on_the_clean_surfaces": {"Cu(111)": {"cell": "1.48 nm², 108 atoms before the gas, 3×3 k-points and 510 eV", "whole_molecule": {"held_by": "3 bonds between its Hf and the face's Cu and 2 bonds between its N and the face's Cu", "shortest_distances_Å": {"its Hf to the face's Cu": 3.02, "its N to the face's Cu": 2.22}, "its_most_stretched_bond": "Hf–N, by 4%", "bader_charge_of_the_bound_molecule_e": 0.11, "binding_energy_eV": {"r²SCAN+rVV10": -1.93, "rev-vdW-DF2": -1.32, "optB88-vdW": -1.54, "spread": "0.61 eV (32%)"}, "vibrations": "calculated", "desorption": {"log10_prefactor_per_second_at_250_C": 21.7, "log10_rate_constant_per_second": {"r²SCAN+rVV10": [-0.3, 3.9, 6.7], "rev-vdW-DF2": [6.9, 9.7, 11.6], "optB88-vdW": [4.3, 7.7, 9.9], "spread": [7.2, 5.8, 4.9]}}}, "fastest_reaction_by_r²SCAN+rVV10_at_250_C": {"equation": "Hf(NEtMe)₄ → C₁₂H₃₁HfN₄* + H*, by C–H scission", "doubts": ["Some of these results are doubtful; see the notes after them."], "sort": "scission of one of its C–H bonds", "lengths_at_its_top_Å": {"C–H, parting": 1.64}, "bader_charge_of_the_gas's_atoms_at_its_end_e": 0.3, "barrier_eV": {"r²SCAN+rVV10": 0.6, "rev-vdW-DF2": 0.56, "optB88-vdW": 0.61, "spread": "0.05 eV (8%)"}, "reaction_energy_eV": {"r²SCAN+rVV10": -1.64, "rev-vdW-DF2": -1.05, "optB88-vdW": -1.23, "spread": "0.59 eV (36%)"}, "vibrations": "calculated and estimated", "log10_prefactor_per_second_at_250_C": 13.6, "notes_on_the_results": {"doubts": ["By r²SCAN+rVV10 at 250 °C its H could return within a second, so its rate holds only if that H is carried off."]}}, "log10_rate_of_the_fastest_reaction_per_site_per_second": {"r²SCAN+rVV10": [4.1, 4.1, 4.0], "rev-vdW-DF2": [4.1, 3.6, 2.6], "optB88-vdW": [4.1, 4.0, 3.7], "spread": [0.0, 0.5, 1.4]}, "other_reactions": [{"equation": "Hf(NEtMe)₄ → Hf(NEtMe)₃* + NEtMe*", "doubts": ["Some of these results are doubtful; see the notes after them."], "r²SCAN+rVV10": {"reaction_energy_eV": -2.09}, "notes_on_the_results": {"doubts": ["At 250 °C its product mostly falls back.", "Its reaction energy is that of a lower form of the product, to which no way was calculated."]}}]}, "fluorinated Si₃N₄": {"cell": "1.16 nm², 95 atoms before the gas, 1×1 k-points and 570 eV", "doubts": ["Some of these results are doubtful; see the notes after them."], "whole_molecule": {"held_by": "1 bond between its N and the face's Si and 1 bond between its Hf and the face's N", "shortest_distances_Å": {"its N to the face's Si": 1.94, "its Hf to the face's N": 2.36}, "its_most_stretched_bond": "Hf–N, by 16%", "bader_charge_of_the_bound_molecule_e": 0.04, "binding_energy_eV": {"r²SCAN+rVV10": -1.31, "rev-vdW-DF2": -1.11, "optB88-vdW": -1.53, "HSE06-D3(BJ)": -1.48, "ωB97M-V": -1.51, "spread": "0.42 eV (32%)"}, "vibrations": "calculated"}, "fastest_reaction_by_r²SCAN+rVV10_at_250_C": {"equation": "N–H* + Hf(NEtMe)₄ → N–Hf(NEtMe)₃* + HNEtMe", "doubts": ["Some of these results are doubtful; see the notes after them."], "sort": "exchange of its NEtMe with the face's N–H", "lengths_at_its_top_Å": {"N–H, parting": 1.25, "H–N, forming": 1.38, "Hf–N, forming": 2.6}, "barrier_eV": {"r²SCAN+rVV10": 0.68, "rev-vdW-DF2": 0.61, "optB88-vdW": 0.64, "HSE06-D3(BJ)": 0.73, "ωB97M-V": 0.85, "spread": "0.24 eV (35%)"}, "desorption_barrier_of_the_by_product_eV": {"r²SCAN+rVV10": 0.59, "rev-vdW-DF2": 0.44, "optB88-vdW": 0.61, "HSE06-D3(BJ)": 0.44, "ωB97M-V": 0.68, "spread": "0.24 eV (41%)"}, "vibrations": "calculated and estimated", "log10_prefactor_per_second_at_250_C": 13.5, "notes_on_the_results": {"doubts": ["On its path the molecule comes near its periodic image, so the values include that contact."]}}, "log10_rate_of_the_fastest_reaction_per_site_per_second": {"r²SCAN+rVV10": [3.2, 1.8, 0.9], "rev-vdW-DF2": [1.6, 0.5, -0.3], "optB88-vdW": [4.1, 3.8, 2.9], "HSE06-D3(BJ)": [4.0, 2.8, 1.8], "ωB97M-V": [3.5, 2.1, 1.1], "spread": [2.5, 3.3, 3.2]}, "other_reactions": [{"equation": "Hf(NEtMe)₄ → Hf(NEtMe)₃* + NEtMe*, opening one of the face's Si–N bonds", "doubts": ["Some of these results are doubtful; see the notes after them."], "r²SCAN+rVV10": {"reaction_energy_eV": -1.47}, "notes_on_the_results": {"doubts": ["At 250 °C its product mostly falls back.", "Another proposed path, which might be lower, came to nothing in DFT.", "On its path the molecule comes near its periodic image, so the values include that contact."]}}, {"equation": "F* + Hf(NEtMe)₄ → NEtMe* + HfF(NEtMe)₃", "doubts": ["Some of these results are doubtful; see the notes after them."], "notes_on_the_results": {"doubts": ["On its path the molecule comes near its periodic image, so the values include that contact."]}}], "notes_on_the_results": {"doubts": ["The bound molecule comes within 2.3 Å of its periodic image, so its energy includes that contact."]}}}, "comparison": {"about": "These are calculated steps on ideal slabs, and no forecast of whether or where a film grows, even where the methods agree. A rule that we built on such steps called 22 of 50 published cases of selective deposition rightly (44%), where always saying “no selectivity” gets 25. What follows comes from the same states as the rates above. The precursor's uptake is how often an empty site gains it for at least a second. Where the bound molecule stays that long, every collision is assumed to count, less any that a calculated saddle before that state turns back. Otherwise it's the collisions times the chance of its likeliest reaction that leaves its central atom there. It has a range where a product can fall back or carry that atom off, or where the whole molecule, if it ignored its neighbours, would fill most sites but leaves within a second, as the further step that uses that state up takes a second or no time. Where r²SCAN+rVV10 has a by-product leave within that second, its calculated exit is the further step, and gives no range.", "log10_of_the_precursor's_uptake_on_Cu(111)_over_that_on_fluorinated Si₃N₄": {"r²SCAN+rVV10": [0.9, 2.2, 3.1], "rev-vdW-DF2": [2.5, 3.2, 2.8], "optB88-vdW": [0.0, 0.2, 0.8], "spread": [2.5, 3.0, 2.3]}, "at_250_C": "By r²SCAN+rVV10, on Cu(111) the precursor is taken up by reacting (Hf(NEtMe)₄ → C₁₂H₃₁HfN₄* + H*, by C–H scission), at about 10^4 s⁻¹. On Cu(111) that holds only if the H that it loses doesn't return. On fluorinated Si₃N₄ the precursor is taken up by reacting (N–H* + Hf(NEtMe)₄ → N–Hf(NEtMe)₃* + HNEtMe), at about 10^2 s⁻¹. On fluorinated Si₃N₄ the precursor also reacts and leaves again (F* + Hf(NEtMe)₄ → NEtMe* + HfF(NEtMe)₃), at about 10^-4 s⁻¹, which doesn't deposit its central atom but changes the face. Its calculated uptake is at least tenfold faster on Cu(111) by r²SCAN+rVV10 and rev-vdW-DF2, but within tenfold on the two by optB88-vdW. It's over 1 s⁻¹ on both by all 3 methods."}, "run_times": {"about": "Measured hours of all the calculations that this pair draws on, most of which other records share. A card is a GPU.", "programs": ["dft", "dft", "PET-MAD-S 1.6.0", "simple-dftd3 1.7"], "r²SCAN+rVV10": {"core_hours": 1346.02}, "rev-vdW-DF2": {"core_hours": 58.79}, "optB88-vdW": {"core_hours": 54.88}, "HSE06-D3(BJ)": {"core_hours": 20.84}, "ωB97M-V": {"core_hours": 79.33}, "searches, and other runs": {"core_hours": 309.6, "card_hours": 0.13}}}